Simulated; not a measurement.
{"formula": "AsOF3", "space_group": "P1", "property": "Seebeck coefficient against doping and temperature", "of": {"carriers": "electrons"}, "method": {"name": "Boltzmann equation at a constant relaxation time, on r²SCAN's bands with spin–orbit coupling and without rVV10", "program": "The DFT code and BoltzTraP2 26.3.1", "known_error": "In our only tests with gaps over 1 eV in r²SCAN, on three oxides and TiCoSb, whose gaps reach 2.2 eV, it fell short of all 14 measured coefficients, typically by a third."}, "notes": ["BoltzTraP2 interpolated the bands from 266 k-points that symmetry leaves distinct, and misses further points near the edges by about 1 meV.", "Each mass is that of one parabolic band with as many electrons and the same conductivity or Seebeck coefficient.", "The values without an axis are for grains of all orientations side by side. In so low a symmetry the axes are the conductivity's principal ones, which are found anew at each doping and temperature.", "While one sign of carrier conducts, the coefficient depends on how the relaxation time changes with energy, and not on its length. The second set of values has scattering in proportion to the density of states, which in doped crystals missed measurements by more, nearly always falling short, and sometimes had the wrong sign.", "The highest power factor is sought among the dopings of 10¹⁷ to 10²¹ per cm³ that give the coefficient the carriers' own sign, and leave the Fermi level within 0.5 eV of the gap.", "Doping only moves the Fermi level in the static crystal's bands, which is crude at 10²¹ per cm³. Phonon drag and polarons are left out, and whether the crystal can be so doped or so heated isn't calculated.", "The remaining notes are on the crystal's structure and ground state.", "The gap of a halide in r²SCAN+rVV10 is typically 25 to 35% too narrow, by our tests."], "caution": "The crystal's structure or ground state is in some doubt; see the notes after the results.", "structure": {"cell": {"a": 5.243, "b": 5.217, "c": 5.27, "alpha": 87.98, "beta": 89.53, "gamma": 118.24}, "sites": [["As", "1a", 0, 0, 0], ["As", "1a", 0.4631, 0.8789, 0.6945], ["O", "1a", 0.1859, 0.7917, 0.8968], ["O", "1a", 0.6999, 0.7674, 0.7862], ["F", "1a", -0.1579, 0.7373, 0.237], ["F", "1a", 0.2812, 0.2141, 0.1847], ["F", "1a", 0.6341, 0.2287, 0.5958], ["F", "1a", 0.3281, 0.7146, 0.4262], ["F", "1a", 0.7966, 0.168, 0.0846], ["F", "1a", 1.1552, 0.2447, 0.7416]], "relaxed_in": "r²SCAN+rVV10", "starting_structure": "a guess, made by putting other elements into another crystal's structure, and relaxing or resizing it with learned potentials"}, "values": {"net_doping_per_cm3": [1e+18, 1e+19, 1e+20, 1e+21], "seebeck_coefficient_microvolt_per_K": {"300 K": [-458, -264, -100, -26], "600 K": [-551, -354, -170, -53], "900 K": [-607, -410, -220, -79]}, "seebeck_coefficient_with_scattering_by_density_of_states_microvolt_per_K": {"300 K": [-406, -216, -66, -5], "600 K": [-497, -301, -122, -12], "900 K": [-548, -351, -163, -24]}, "seebeck_coefficient_by_axis_microvolt_per_K": {"best conducting": {"300 K": [-460, -266, -102, -30], "600 K": [-554, -358, -174, -61], "900 K": [-614, -416, -227, -92]}, "second": {"300 K": [-457, -263, -99, -24], "600 K": [-548, -351, -167, -47], "900 K": [-602, -404, -214, -67]}, "third": {"300 K": [-456, -262, -98, -19], "600 K": [-546, -349, -164, -36], "900 K": [-596, -399, -208, -51]}}, "conductivity_over_relaxation_time_1e18_per_ohm_m_s": {"300 K": [0.038, 0.38, 3.6, 29], "600 K": [0.036, 0.36, 3.5, 28], "900 K": [0.034, 0.34, 3.3, 27]}, "conductivity_over_relaxation_time_by_axis_1e18_per_ohm_m_s": {"best conducting": {"300 K": [0.058, 0.58, 5.7, 49], "600 K": [0.056, 0.56, 5.5, 49], "900 K": [0.055, 0.54, 5.4, 48]}, "second": {"300 K": [0.029, 0.29, 2.7, 20], "600 K": [0.027, 0.27, 2.6, 19], "900 K": [0.025, 0.25, 2.4, 18]}, "third": {"300 K": [0.027, 0.27, 2.6, 17], "600 K": [0.025, 0.25, 2.4, 16], "900 K": [0.023, 0.23, 2.2, 15]}}, "fermi_level_above_the_conduction_band_bottom_eV": {"300 K": [-0.07, -0.01, 0.09, 0.4], "600 K": [-0.2, -0.08, 0.07, 0.39], "900 K": [-0.35, -0.17, 0.03, 0.37]}, "conductivity_mass_in_electron_masses": {"300 K": [0.74, 0.74, 0.77, 0.99], "600 K": [0.78, 0.78, 0.8, 1.0], "900 K": [0.82, 0.83, 0.85, 1.0]}, "seebeck_mass_in_electron_masses": {"300 K": [0.76, 0.76, 0.78, 0.88], "600 K": [0.78, 0.78, 0.79, 0.9], "900 K": [0.8, 0.81, 0.82, 0.91]}, "highest_power_factor_over_relaxation_time_1e10_W_per_m_K2_s": {"300 K": 3.8, "600 K": 11, "900 K": 19}, "doping_at_that_power_factor_per_cm3": {"300 K": 6e+19, "600 K": 2e+20, "900 K": 3e+20}, "seebeck_coefficient_at_that_power_factor_microvolt_per_K": {"300 K": -130, "600 K": -132, "900 K": -136}, "gap_of_these_bands_eV": 4.49}, "ground_state": {"method": "r²SCAN+rVV10", "program": "dft", "energy_above_hull_meV_per_atom": 6, "magnetic_order": "none"}, "notes_on_the_results": {"notes": ["The bands have a gap of 4.49 eV, against a gap of 4.49 eV without spin–orbit coupling.", "Within 0.3 eV of their bottom, the conduction bands have minima at Γ (one valley).", "The remaining notes are on the crystal's structure and ground state.", "The crystal's relaxation moved far from the starting structure.", "The crystal lies 6 meV per atom above another structure of this formula, one from our own calculations in space group P-1, made of separate As₄O₄F₁₂ molecules."]}, "run_times": {"this_property": ["r²SCAN single point (10 atoms, 90 k-points): 9 s on 4 vCPUs (AMD EPYC).", "r²SCAN single point (10 atoms, 7×7×7 k-mesh): 11 s on 16 vCPUs (AMD EPYC).", "r²SCAN single point with band energies (10 atoms, 90 k-points, bands at 258 k-points): 13 s on 16 vCPUs (AMD EPYC).", "r²SCAN single point with band energies (10 atoms, 90 k-points, bands at 7 k-points): 11 s on 4 vCPUs (AMD EPYC).", "r²SCAN+SOC single point with band energies, 3 runs (10 atoms, 90 k-points): from 13 s (bands at 20 k-points) to 23 s (bands at 172 k-points) on 16 vCPUs (AMD EPYC), summing to 57 s.", "BoltzTraP2, band interpolation and Boltzmann transport (10 atoms, 16 bands, 266 irreducible k-points): 15 s on 4 vCPUs (Intel Xeon).", "BoltzTraP2, band interpolation and search for valleys (10 atoms, 16 bands, 266 irreducible k-points): 6 s on 4 vCPUs (Intel Xeon).", "Together these used 24 vCPU-minutes."]}}